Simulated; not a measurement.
{"formula": "SbAsP2", "space_group": "Cm", "property": "Bader charges", "method": {"name": "r²SCAN+rVV10, with Bader's analysis of the density", "program": "our DFT code", "known_error": "In our tests on over 100 crystals, our DFT code's and VASP's mean charges of an element differed by 0.01 e in the median, and by about 0.3 e at most, in perchlorates, where our DFT code's match a calculation with all the electrons."}, "notes": ["Sites are numbered by element in the order of the structure's list, and are given only where an element's atoms differ by 0.05 e or more.", "A Bader charge is not an oxidation state: in a salt it's usually smaller, and in an alloy it also counts how the atoms share the space.", "Our own script averages the atoms' charges, and gives any maximum of the density on a bond between two like atoms of a non-metal or metalloid to those atoms.", "The values leave out spin–orbit coupling."], "caution": "The crystal's structure or ground state is in some doubt; see the notes after the results.", "values": {"mean_charges_e": {"Sb": 0.61, "As": -0.01, "P": -0.3}, "charges_of_unlike_sites_e": {"P1": -0.45, "P2": -0.15}, "mean_basin_volumes_Å3": {"Sb": 25.4, "As": 23.5, "P": 22.2}}, "structure": {"cell": {"a": 11.224, "b": 3.666, "c": 4.533, "beta": 91.51}, "sites": [["Sb", "2a", 0, 0, 0], ["As", "2a", 0.2317, 0, 0.1912], ["P", "2a", 0.5307, 0, 0.6198], ["P", "2a", 0.7229, 0, 0.5332]], "relaxed_in": "r²SCAN+rVV10", "starting_structure": "a calculated one from the Alexandria database"}, "ground_state": {"method": "r²SCAN+rVV10", "program": "our DFT code", "energy_above_hull_meV_per_atom": 69, "magnetic_order": "none"}, "notes_on_the_results": {"notes": ["The remaining notes are on the crystal's structure and ground state.", "In r²SCAN+rVV10, a gap as narrow as this crystal's is often half the real one, or less."]}, "run_times": {"this_property": ["Our DFT code, r²SCAN+rVV10 single point with Bader charges (4 atoms, 400 k-points): 22 s on 4 vCPUs (AMD EPYC)."]}}